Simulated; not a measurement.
{"material": "amorphous Hf₇₄La₁₇Si₉ oxide", "nominal_atomic_percent": {"Hf": 25.39, "La": 5.83, "O": 65.69, "Si": 3.09}, "how_its_cells_were_made": "The learned potential PET-MAD-S 1.6 cooled 6 melts of about 101 atoms (starting temperature 4300 to 4500 K) at 94 to 99 K/ps, with its pressure corrected to DFT's, to 45% of their starting temperature, and then to 300 K in a few ps. VASP, in r²SCAN+rVV10 without spin, then relaxed each glass's atoms and volume at 0 K. Springs kept the hot anions from pairing. So fast a quench leaves more disorder than a real glass has, and the composition may really crystallise or unmix.", "cell": "Number 5 of 6. One cell's values scatter about the glass's.", "atoms_in_the_cell": {"Hf": 26, "La": 6, "O": 67, "Si": 3}, "structure": {"method": "A learned potential's quench, last relaxed in r²SCAN+rVV10 by our DFT code.", "cubic_cell_side_angstrom": 10.995, "positions_angstrom": {"Hf": [[2.89, 8.54, 3.24], [1.61, 6.02, 0.72], [7.09, 3.38, 8.14], [9.84, 1.24, 7.04], [0.01, 3.28, 1.63], [5.31, 6.41, 1.78], [2.35, 0.51, 1.81], [8.58, 5.54, 5.83], [10.96, 0.33, 4.07], [10.49, 0.4, 10.26], [5.54, 4.41, 5.25], [7.82, 2.11, 4.85], [7.66, 4.33, 0.06], [5.81, 7.86, 4.61], [3.8, 8.92, 7.04], [1.95, 0.84, 7.9], [6.07, 6.48, 7.99], [5.15, 0.26, 9.01], [9.14, 7.23, 9.02], [2.88, 5.29, 3.63], [7.8, 1.42, 1.64], [2.1, 6.53, 8.52], [7.33, 9.79, 7.04], [8.14, 9.61, 3.36], [3.76, 8.84, 10.75], [4.8, 2.61, 2.14]], "La": [[4.1, 3.52, 10.01], [4.32, 0.9, 5.22], [10.76, 4.13, 9.14], [7.21, 9.34, 10.99], [10.99, 8.35, 5.91], [9.19, 6.32, 2.41]], "O": [[0.3, 7.53, 1.34], [5.61, 4.52, 7.29], [9.86, 8.75, 10.27], [10.9, 4.94, 0.53], [6.5, 1.97, 3.29], [0.14, 2.2, 10.89], [8.56, 3.31, 9.54], [10.35, 4.61, 6.14], [4.87, 8.27, 2.79], [3.09, 6.72, 1.98], [5.33, 10.71, 7.0], [4.12, 6.86, 8.26], [8.94, 3.18, 1.44], [5.82, 8.25, 6.86], [0.2, 10.29, 0.95], [10.37, 4.31, 3.43], [7.32, 7.69, 3.23], [2.83, 9.57, 1.36], [6.99, 10.54, 2.06], [0.15, 10.99, 6.07], [4.22, 3.45, 3.89], [8.19, 0.41, 6.03], [2.89, 2.42, 6.49], [5.09, 10.44, 10.86], [6.36, 2.62, 0.75], [2.18, 4.98, 10.08], [3.56, 5.02, 5.72], [2.22, 7.53, 10.31], [6.86, 9.57, 4.92], [4.51, 4.55, 1.34], [8.93, 0.82, 3.36], [6.07, 2.46, 5.85], [5.23, 7.6, 0.16], [5.94, 2.1, 8.99], [3.43, 1.48, 9.01], [2.78, 10.64, 6.56], [0.4, 2.2, 7.92], [3.97, 8.82, 4.99], [7.12, 5.56, 1.61], [9.08, 8.71, 1.67], [0.82, 1.62, 2.63], [9.43, 0.22, 8.58], [8.83, 5.93, 10.54], [1.76, 4.46, 2.17], [10.05, 9.55, 4.07], [8.52, 2.83, 6.82], [1.72, 10.29, 3.6], [6.97, 10.36, 8.91], [1.91, 7.02, 4.19], [4.95, 5.93, 3.81], [6.24, 4.79, 9.68], [0.0, 6.53, 8.5], [8.94, 8.45, 7.22], [8.2, 5.61, 7.81], [7.16, 7.66, 9.16], [6.57, 6.24, 5.77], [1.87, 4.65, 7.61], [10.34, 2.24, 5.0], [8.66, 0.39, 0.21], [1.51, 3.97, 4.92], [3.3, 2.04, 0.82], [7.66, 4.2, 4.62], [3.74, 9.63, 8.91], [3.92, 0.84, 2.93], [9.51, 6.85, 4.75], [2.0, 7.96, 7.1], [1.13, 10.77, 9.3]], "Si": [[10.48, 8.83, 0.81], [10.86, 3.79, 4.87], [2.47, 3.96, 6.3]]}}, "density": {"method": "The volume that VASP's r²SCAN+rVV10 gave after the learned potential's quench.", "known_error": "It was 4% from the measured density (root mean square) in 45 oxide glasses and dense films.", "g_per_cm3": 8.28}, "thermal_conductivity": {"method": "Calculated by the harmonic theory of Allen and Feldman, in r²SCAN+rVV10 without spin, by our plane-wave PAW DFT code. That relaxed the cell's atoms again at its volume, to 0.003 eV/Å, and found its force constants by perturbation theory, at 500 eV and Γ. They were interpolated to 4×4×4 wavevectors, with the long-ranged forces of the Born charges. A mode's diffusivity sums its couplings to the others by the heat flux, and we gave that sum's delta function a Gaussian's standard deviation of 1.1 meV, which is four spacings of the lower half of the modes. The modes have Bose–Einstein statistics, and the structure is frozen at every temperature. Anharmonicity, the long free paths of sound waves, any electrons' heat and a film's interfaces are left out.", "known_error": "It usually reads low, and it failed its check on films. For about 55 bulk oxide glasses at room temperature, it gave a median 0.8 of the measured value, and 0.65 to 1.1 for eight in ten. About a quarter of those were measured as diffusivities, which we multiplied by our own heat capacities. For 19 oxide and nitride films the median was 0.8 too, but that range was 0.5 to 1.6, and it predicted the changes between one laboratory's films no better than assuming none. In–Zn and In–Ga–Zn oxides read 0.45 to 0.75, and no oxide of Hf or Zr could be checked. Other temperatures are nearly unchecked, and the cold values can be much lower still, as Si₃N₄'s was at 100 K.", "at_300_k_w_per_m_k": 0.762, "along_x_y_and_z_at_300_k_w_per_m_k": [0.784, 0.742, 0.76], "by_temperature_w_per_m_k": {"100 K": 0.387, "150 K": 0.526, "200 K": 0.631, "250 K": 0.707, "300 K": 0.762, "400 K": 0.83, "500 K": 0.868, "600 K": 0.891}}, "dielectric_response": {"method": "Perturbation theory in r²SCAN+rVV10 by our DFT code, on a shifted 2×2×2 mesh, with the ions' part from the harmonic modes at Γ. One soft mode can dominate that part in a cell.", "known_error": "These weren't themselves checked against measurements. In 356 oxide cells both constants were a median 2% above those of a method in VASP, whose static constant erred by about 25% against measured oxides. That one was 1.6 to 1.8 times too high for five of nine films with much La or Zr, and only 0.4 to 0.6 of the four highest measured constants, those of Nb₂O₅, SrTa₂O₆, LaLuO₃ and a bismuth borate.", "electronic_dielectric_constant": 4.13, "static_dielectric_constant": 18.2, "mean_born_charges_e": {"Hf": 4.87, "La": 4.33, "O": -2.44, "Si": 3.52}}, "run_times": ["r²SCAN+rVV10 relaxation, perturbation theory with a field and Allen–Feldman sums in our DFT code (102 atoms): 759 s on 16 vCPUs (AMD EPYC)."]}